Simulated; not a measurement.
{"formula": "La3NiPd2", "space_group": "P2_1/m", "property": "optical response and colour of a metal", "method": {"name": "r²SCAN", "program": "dft", "known_error": "In our tests on 21 metals, its reflectance near 633 nm missed the measured one by 4 percentage points in the median, but by 19 to 28 in copper, TiN and AuAl₂, and in an earlier test by 38 in VN."}, "notes": ["The spectrum is that of independent particles, without local fields or spin–orbit coupling. The free electrons' damping isn't calculated, but taken as 0.1 eV. The transitions between bands are smeared by 0.1 eV, and their lifetimes, which would smooth peaks and dips, are left out.", "A reflectance is a flat surface's at normal incidence, and the colour is that of its mirror reflection in daylight. They and ε are means over polarisations. The film is free-standing and has that mean ε, and the sunlight is AM1.5G. The sphere is far smaller than the wavelength, and a value for a range is a mean over photon energy.", "r²SCAN misplaces the f levels of La, so the transitions from or to them are unreliable.", "The lowest plasmon is taken as the first energy at which ε₁ rises through zero with an ε₂ under 2, or under 5 if that zero is sharp. The strongest peak of energy loss can lie far higher. Over 8 eV ε₁ often grazes zero, so the plasmon can be many eV wide, and another zero could have counted. Its energy hasn't been tested against measurement."], "structure": {"cell": {"a": 5.83, "b": 4.54, "c": 11.262, "beta": 96.65}, "sites": [["La", "2e", 0.1021, 0.25, 0.2825], ["La", "2e", 0.2453, 0.25, 0.961], ["La", "2e", 0.3851, 0.25, 0.6256], ["Ni", "2e", 0.7267, 0.25, 0.8629], ["Pd", "2e", 0.5796, 0.25, 0.1909], ["Pd", "2e", 0.8547, 0.25, 0.5307]], "relaxed_in": "r²SCAN", "starting_structure": "a guess, made by putting other elements into another crystal's structure, and relaxing or resizing it with learned potentials"}, "values": {"unscreened_plasma_energy_of_free_electrons_eV": 3.09, "least_unscreened_plasma_energy_over_polarisations_eV": 2.54, "polarisation_of_plasmon_and_onset": "in the direction in which the crystal conducts best", "lowest_plasmon_eV": 10.58, "interband_onset_eV": null, "reflectance_percent": {"450 nm": 48, "550 nm": 54, "633 nm": 57, "650 nm": 57}, "permittivity_at_633_nm": {"ε1": -3.2, "ε2": 20}, "interband_ε2": {"0.5 eV": 78, "0.75 eV": 42, "1 eV": 25, "1.25 eV": 22, "1.5 eV": 23, "2 eV": 19, "3 eV": 12, "5 eV": 6.6}, "plasmonic_quality_−ε1/ε2_at_633_nm": 0.16, "colour_CIELAB": {"L*": 78, "a*": 2, "b*": 6, "C*": 6}, "sunlight_absorbed_by_an_opaque_piece_percent": 43, "daylight_through_a_10_nm_film_percent": 28, "width_of_hyperbolic_range_eV": 0.0, "absorption_of_a_small_sphere_in_water_um2_per_um3": {"400 to 700 nm": 18, "700 to 1350 nm": 5.9}, "mean_interband_ε2_from_800_to_2500_nm": 34}, "ground_state": {"method": "r²SCAN", "program": "dft", "energy_above_hull_meV_per_atom": 18, "magnetic_order": "none"}, "notes_on_the_results": {"notes": ["The free electrons' plasma energy is 3.09 eV (3.7 along b, 2.9 nearly perpendicular to the bc plane and 2.5 at 8° from c). The plasmon is given for light polarised in the direction in which the crystal conducts best. With the transitions between bands, the lowest plasmon lies at 10.58 eV, where that polarisation's ε₁ rises through zero and ε₂, with the free electrons' part, is 0.95.", "For light polarised in the direction in which the crystal conducts best, the ε₂ of the transitions between bands is already over 1 at 0.3 eV, the lowest energy that is looked at, so no onset is given. A clear window, in which it stays under 1 just above the plasmon, is looked for only where the plasmon lies under 5 eV.", "At 633 nm, depending on the polarisation, the reflectance runs from 56 to 58%, a contrast of 3 points by the unrounded values.", "The absorption of a small sphere of it in water has no strong, clear peak between 0.5 and 5 eV, but rises to 79 μm² per μm³ by 5 eV. The sphere's plasmon needs ε₁ near −3.5 and a small ε₂.", "From 1.12 eV to 1.85 eV, ε₁ is negative for one polarisation and positive for another, and that is the widest of several such stretches. But to count as hyperbolic it has to be larger in size than ε₂ in both, and no such range is 0.05 eV wide. Within that stretch it comes nearest at 1.40 eV, where ε is −3.1 + 21i along b and 3.4 + 23i at 8° from a."]}, "run_times": {"this_property": ["r²SCAN single point with independent-particle optics (12 atoms, 210 k-points, 105-point k-mesh for the optics, 273 bands, k·p interpolation between the k-points): 96 s on 16 vCPUs (AMD EPYC)."]}}